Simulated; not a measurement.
{"formula": "Ra3Te2Se", "space_group": "P-3m1", "property": "refractive index and optical absorption", "method": {"name": "r²SCAN+rVV10 by independent particles, moved to HSE06's gap, without excitons, local fields, phonons or spin–orbit coupling", "program": "dft", "known_error": "In our tests on 54 crystals with direct gaps over 1.2 eV, it missed the refractive index measured below the gap by 3% on average, while Abbe numbers were about a quarter too high, and absorption near the edge was often only half the measured."}, "notes": ["The onsets share the error of HSE06's gap. In our tests on 150 semiconductors to which it gave 1 to 4 eV, HSE06 missed the measured gap by 0.3 eV on average, and was up to about 1 eV too narrow in ionic ones.", "The remaining notes are on the crystal's structure and ground state.", "Nearly all the compounds of Ra from which the hull is built are copies of like elements' compounds, so a missing competing phase is likelier than usual.", "The gap in r²SCAN+rVV10 is typically 20 to 30% too narrow, by our tests.", "With spin–orbit coupling a gap in r²SCAN+rVV10 is usually too narrow, so it needn't be nearer the real one than the gap without."], "caution": "Some of these results are doubtful; see the notes after them.", "structure": {"cell": {"a": 4.999, "c": 12.273}, "sites": [["Ra", "1a", 0, 0, 0], ["Ra", "2d", "1/3", "2/3", 0.3463], ["Te", "2d", "1/3", "2/3", 0.8269], ["Se", "1b", 0, 0, 0.5]], "relaxed_in": "r²SCAN+rVV10", "starting_structure": "a guess, made by putting other elements into another crystal's structure, with its cell estimated from like compounds, by learned potentials and a fit to DFT's volumes"}, "values": {"refractive_index_at_long_wavelengths": 2.25, "electronic_permittivity": 5.07, "refractive_index_at_589_nm": 2.42, "refractive_index_at_589_nm_by_polarisation": {"across c": 2.41, "along c": 2.42}, "birefringence_at_long_wavelengths": 0.007, "birefringence_at_589_nm": 0.006, "abbe_number": 8.3, "onset_of_direct_absorption_at_1_per_μm_eV": 2.83, "onset_above_band_gap_eV": 0.24, "onset_of_direct_absorption_at_10_per_μm_eV": 3.14, "direct_absorption_at_589_nm_per_μm": 0, "efficiency_of_an_ideal_solar_cell_0.5_μm_thick_by_direct_absorption_percent": 6.0}, "ground_state": {"method": "r²SCAN+rVV10", "program": "dft", "energy_above_hull_meV_per_atom": 10, "magnetic_order": "none"}, "notes_on_the_results": {"notes": ["Every transition is moved up by 0.45 eV, which makes the least direct gap 2.82 eV, as in HSE06. The band gap in HSE06 is 2.59 eV, and without phonons nothing is absorbed between the two.", "The transition across r²SCAN+rVV10's least direct gap, at M, is allowed: its Kane energy 2|p|²/m is 1.27 eV, as a mean over polarisations (1.9 across c and 0.00 along c). Another strong transition lies only 0.07 eV higher, and isn't counted.", "The polarisations' onsets lie close together: their spread, from where one reaches 1 per μm to where all do, is 0.06 eV.", "Up to 10 eV, the mean ε₂, smoothed by 0.1 eV, has a peak of 8.4 at 6.7 eV.", "Sunlight (AM1.5G) offers 5.1 mA/cm² above the band gap of 2.59 eV, of which a film 500 nm thick on a mirror, with no reflection at its front, absorbs 2.8 by direct transitions. With only the radiative loss of a perfect absorber with that gap, a film's efficiency would be 6.0%.", "Spin–orbit coupling, which is left out, narrows the least direct gap by 0.33 eV, and may move the onsets by as much. The Abbe number would be lower, with the edge so near to blue light. A solar cell's efficiency could be far from this one."]}, "run_times": {"this_property": ["HSE06 single point with band energies (6 atoms, 50 k-points, bands at 2 k-points): 17 s on 16 vCPUs (AMD EPYC).", "r²SCAN+rVV10 single point with independent-particle optics, 2 runs (6 atoms, 72 k-points): 42 s (1 k-point for the optics, 30 empty bands) and 10 min (60 empty bands, k·p interpolation between the k-points) on 4 vCPUs (Intel Xeon).", "Together these used 48 vCPU-minutes."]}}